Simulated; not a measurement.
{"formula": "LaPu2F11", "space_group": "Ibam", "property": "altermagnetism and spin splitting", "method": {"name": "r²SCAN+U (U = 1 eV on Pu)", "program": "dft", "known_error": "Its classing of a given order agreed with a second analysis for all 137 antiferromagnets in our tests, so it is as sure as the calculated order and structure."}, "notes": ["The values leave out spin–orbit coupling.", "The remaining notes are on the crystal's structure and ground state.", "The moments on plutonium are the spins alone, without the orbital moment, which opposes the spin and is usually as large or larger. The real moments on plutonium, and their order, may be quite different, or they may vanish.", "With spin–orbit coupling a gap in r²SCAN+U is usually too narrow, so it needn't be nearer the real one than the gap without.", "r²SCAN+U can choose the wrong magnetic order, or give one to a crystal that really has none."], "values": {"is_altermagnet": false, "largest_spin_moment_within_a_sphere_μB": 3.52, "best_other_order_less_best_altermagnet_meV_per_magnetic_atom": -1.7}, "structure": {"cell": {"a": 8.332, "b": 10.65, "c": 11.297}, "sites": [["La", "4a", 0, 0, 0.25], ["Pu", "8j", 0.1422, 0.3193, 0], ["F", "4d", 0.5, 0, 0], ["F", "8j", 0.1313, 0.7149, 0], ["F", "16k", 0.0902, 0.1796, 0.1367], ["F", "16k", 0.2286, 0.0701, 0.3675]], "relaxed_in": "r²SCAN+U (U = 1 eV on Pu)", "starting_structure": "a calculated one from the Alexandria database"}, "ground_state": {"method": "r²SCAN+U", "program": "dft", "energy_above_hull_meV_per_atom": 49, "magnetic_order": "antiferromagnetic"}, "notes_on_the_results": {"notes": ["In the calculated order, spins are opposed in all of the Pu–Pu pairs at 4.42 Å and in all at 4.52 Å. The real crystal's pattern can be another.", "It isn't an altermagnet, since an inversion takes one spin's atoms to the other's, which makes the two spins' bands the same at every k-point. Of the orders that were searched, the best altermagnet lies 1.7 meV per Pu higher. That compares the best order of each sort on the structure and k-points of the search's rougher runs, and so leaves out what each gains by relaxing."]}}